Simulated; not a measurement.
{"formula": "GeSiS3", "space_group": "P2_1/c", "property": "point defect", "of": {"defect": "S vacancy", "site": ["S", "4e", 0.5084, 0.7355, 0.8039]}, "method": {"name": "r²SCAN+rVV10 supercell at one k-point, searched from several starting structures in PBEsol, corrected for its size, and set against HSE06's band edges", "program": "VASP 6.6.1, with our DFT code for the band edges and the permittivity, and pydefect 0.10.1 for the correction", "known_error": "Seven anion vacancies' levels were 0.6 eV from measured ones on average; formation energies were 0.5 eV off for Schottky and Frenkel pairs, nearly all in halides, and a like calculation of neutral oxygen vacancies was 0.8 eV off."}, "notes": ["Charges from +2 to −2 were calculated, in a supercell of 60 atoms whose images lie 10.5 Å apart. There, at one mean-value k-point, away from Γ, VASP relaxed 17 defect structures with PBEsol, and then, with r²SCAN+rVV10, the best at each charge that the defect held. A relaxation stops, often at its first step in the second functional, once it is predicted to gain under 4 meV more in the first or 8 meV in the second, and that gain is counted. One that runs out of steps may have up to 50 meV left. The size correction (after Kumagai and Oba) uses a static permittivity of 5.9 to 14.5 by axis. Of three sites it is on the one that is lowest at a charge of +2, by 0.43 and 0.62 eV in PBEsol. Its other charges were started only there, and on another site its levels may differ.", "The remaining notes are on the crystal's structure and ground state.", "The gap in r²SCAN+rVV10 is typically 20 to 30% too narrow, by our tests."], "caution": "Some of these results are doubtful; see the notes after them.", "values": {"host_band_gap_eV": 2.9, "stable_charges": [2, 0, -2], "further_charges_may_be_stable": true, "transition_levels": [{"charges": "+2/0", "above_valence_band_eV": 1.05, "below_conduction_band_eV": 1.85}, {"charges": "0/-2", "above_valence_band_eV": 2.19, "below_conduction_band_eV": 0.71}], "formation_energy_with_fermi_level_at_valence_band_top_eV": {"+2": -0.03, "0": 2.07, "-1": 4.33, "-2": 6.45}, "formation_energy_with_fermi_level_in_mid_gap_eV": 2.07, "growth_for_these_energies": {"favours_the_defect": "most", "chemical_potentials_from_elements_at_0_K_eV": {"S": -0.6}, "in_equilibrium_with": ["the phases into which the crystal would decompose, in its place", "elemental Ge", "solid SiS₂ from the Materials Project", "solid GeSiS₄ from Alexandria"]}, "capture_of_a_carrier": {"charge_before": -2, "captures": "hole", "zero_phonon_line_eV": 2.12, "relaxation_energy_eV": 0.7, "mean_phonon_energy_meV": 27, "huang_rhys_factor": null, "classical_barrier_to_nonradiative_capture_eV": 0.72, "emission_peak_if_radiative_eV": 1.42, "emission_width_at_300_K_eV": 0.47}}, "structure": {"cell": {"a": 7.05, "b": 10.491, "c": 6.562, "beta": 107.14}, "sites": [["Ge", "4e", 0.1244, 0.0429, 0.2774], ["Si", "4e", 0.3083, 0.7245, 0.4861], ["S", "4e", 0.0492, 0.664, 0.9], ["S", "4e", 0.2169, 0.5296, 0.4398], ["S", "4e", 0.5084, 0.7355, 0.8039]], "relaxed_in": "r²SCAN+rVV10", "starting_structure": "a calculated one from the Alexandria database"}, "ground_state": {"method": "r²SCAN+rVV10", "program": "our DFT code", "energy_above_hull_meV_per_atom": 26, "magnetic_order": "none"}, "notes_on_the_results": {"notes": ["Aligned by the mean electrostatic potential, HSE06's valence-band top lies 0.27 eV below r²SCAN+rVV10's, and its conduction-band bottom 0.30 eV above r²SCAN+rVV10's, whose gap is 2.33 eV with the supercell's settings. Unless it is said below, a deep level stays put while those edges move, so its depth changes by that edge's shift.", "The level (+2/0) takes more than one electron at once (negative U), and there the charge +1 lies 1.13 eV higher. The level (0/−2) takes more than one electron at once, but there the charge −1 lies 0.07 eV higher, so near that a negative U isn't shown.", "At a charge of +2, one Si atom nearby moves 1.2 Å away from the site, and then has 4 S at 2.07 to 2.23 Å, while one other Si atom moves 1.2 Å away from the site. At a charge of 0, its 2 nearest Si (at first 2.15 Å away) move about 0.15 Å inwards. At a charge of −2, one Ge atom nearby moves 1.1 Å towards the site, and then has 4 S at 2.48 to 2.95 Å, while one other Ge atom moves 0.6 Å towards the site.", "These energies put the crystal 26 meV per atom above its competing phases of other formulas, which is within the functional's error, so it is taken as level with them, which narrows the chemical potentials' range or fixes them.", "At a charge of −2 the defect can capture a hole from the valence-band top, which frees 2.12 eV. The atoms then move, by 11.0 amu^½ Å in mass-weighted distance, and give 0.70 eV to phonons, so the emission peaks at 1.42 eV. Of that relaxation, 0.09 eV is the correction for the cell's size, mostly for the ions' polarisation beyond it. The motion and its forces are only those within the cell. By the forces that set off that motion, the phonons' mean energy is 27 meV, and so the Huang–Rhys factor is 26. That makes the band 0.33 eV wide at half its height in the cold, and 0.47 eV at 300 K. The two states' parabolas cross 0.72 eV up, which is the classical barrier to capture without light. Any error in HSE06's gap passes into these energies. This capture is at the level (−1/−2), 2.12 eV above the valence-band top and 0.78 eV below the conduction-band bottom. That isn't among the levels above, since the state at a charge of −1 misses being stable by 0.07 eV where it comes nearest. In that state, with one unpaired electron and 69% of the atoms' spin on two Si and one S, its 2 nearest Si (at first 2.15 Å away) move by 0.1 to 0.4 Å inwards. Stiff modes rule the phonons' mean energy, and far softer ones the atoms' motion, so that Huang–Rhys factor can't be trusted. The hole is taken from its band's edge, though by this method it first traps itself in this crystal, by perhaps 0.18 eV, which would lower the zero-phonon line by as much. In our tests in GaN, this method's emission peaks were 0.15 to 0.9 eV too low.", "A separate search, for the crystal's doping limits, found this defect lower, with a formation energy at the valence-band top of 3.35 eV at a charge of −1, 5.41 eV at −2 and 8.00 eV at −3, though perhaps on another site. So a stable charge or a level may be missing or wrong here.", "With the Fermi level at the valence-band top, the formation energy is 2.15 eV at a charge of +1. By these runs that charge is never stable.", "With the Fermi level less than 0.01 eV above the valence-band top its energy is below zero, so it would form until it had pushed the Fermi level back.", "Only the nearest neighbours are listed, so longer bonds may be left out. HSE06 often makes so wide a gap too narrow, by a few tenths of an eV or, in the widest, by over 2 eV, so levels may lie further from one edge or both than is given, and one just inside the true gap may be missed. The edges' error also passes into the formation energies of charged states, and of those with a shallow or localised carrier."]}, "run_times": {"this_property": ["Our DFT code, r²SCAN single point, 2 runs (20 atoms): 10 s (24 k-points) and 17 s (90 k-points) on 4 vCPUs (Intel Xeon 6975P-C).", "Our DFT code, r²SCAN single point with band energies, 3 runs (20 atoms, 24 k-points): from 11 s (bands at 17 k-points) to 36 s (bands at 78 k-points) on 4 vCPUs, summing to 65 s.", "Our DFT code, r²SCAN single point with band energies (20 atoms, 48 k-points, bands at 4 k-points): 3 s on one H100 GPU.", "Our DFT code, HSE06 single point with band energies (20 atoms, 24 k-points, bands at 2 k-points): 3.9 min on 16 vCPUs (AMD EPYC).", "Our DFT code, r²SCAN DFPT Γ-point phonons, permittivity and Born charges with their ground state (20 atoms, 32 k-points, further k-points of its own for the field's response): 2.5 min on 4 vCPUs (AMD EPYC 9R45).", "pydefect, finite-size charge corrections, 21 runs: 2 to 9 s each on 4 vCPUs, summing to 52 s.", "Its runs, timed or not, include those on the perfect crystal, and any on an element, but not those behind its hull of competing phases."]}}